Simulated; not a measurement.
{"formula": "Mg2PtZn3", "space_group": "R-3m", "property": "surface energy and work function", "of": {"face": "(1 0 -1 1)", "termination": "half a plane of Zn, with Mg at 0.54 Å beneath it as cut"}, "method": {"name": "r²SCAN on a slab", "program": "dft", "known_error": "In our r²SCAN tests, work functions were 0.2 eV too low on average and up to 0.7 (37 faces of 16 crystals), and five elements' mean surface energies within 21% of measurement; compounds' are untested."}, "notes": ["The surface stress is rough: in our test on one face of a metal, it went from 0.8 to 1.9 N/m with the mesh and the thickness.", "The cut leaves half of one plane on each side, and a face that ends in a whole plane can have very different values.", "The cut breaks 30.5 Mg–Zn (3.00 to 3.03 Å), 13.1 Mg–Mg (3.09 to 3.30 Å), 8.7 Mg–Pt (2.97 Å), 8.7 Zn–Zn (2.54 Å) and 4.4 Pt–Zn (2.59 Å) bonds per nm², for the two new faces together.", "The slab is bare and stoichiometric. A learned potential (PET-OMat) chose its cut and starting positions, from which r²SCAN relaxed it. A reconstruction may have been missed, and no other thickness was tried.", "The values leave out spin–orbit coupling."], "structure": {"cell": {"a": 5.077, "c": 12.81}, "sites": [["Mg", "6c", 0, 0, 0.3712], ["Pt", "3a", 0, 0, 0], ["Zn", "9d", 0.5, 0, 0.5]], "relaxed_in": "r²SCAN", "starting_structure": "a calculated one from the Alexandria database", "slab": {"atoms": 48, "thickness_A": 16.6, "surface_cell": {"a": 5.08, "b": 9.03, "gamma": 90.1}}}, "values": {"surface_energy_J_per_m2": 1.29, "work_function_eV": 3.62, "tensile_surface_stress_averaged_over_directions_N_per_m": 0.7, "outer_atoms_move_out_from_slab_middle_A": {"Zn": -0.06}}, "ground_state": {"method": "r²SCAN", "program": "dft", "energy_above_hull_meV_per_atom": 0, "magnetic_order": "none"}, "notes_on_the_results": {"notes": ["Another cut of this face gives 1.28 J/m², as the mean of its two sides.", "Another cut of this face gives 1.25 J/m², as the mean of its two sides.", "The remaining notes are on the crystal's structure and ground state.", "The crystal's relaxation began in space group C2/m with 6 atoms in the primitive cell, and ended within 0.03 Å of the higher symmetry of space group R-3m."]}, "run_times": {"this_property": ["The learned potential PET-OMat, first guess at the structure, which DFT may not use (6 atoms): 9 s on 4 vCPUs (Intel Xeon).", "The learned potential PET-OMat, screening and relaxations of candidate slabs, 4 runs (at most 112 atoms): from 52 s (1 face) to 3.5 min (12 faces) on 16 vCPUs (AMD EPYC), summing to 6.6 min.", "r²SCAN relaxation in a fixed cell, 7 runs (cell with vacuum): from 40 s (24 atoms, 56 k-points, 5 steps) to 2.1 min (48 atoms, 35 k-points, 5 steps) on 16 vCPUs, summing to 9.7 min.", "r²SCAN single point, 5 runs: from 45 s (6 atoms, 1,936 k-points) to 17 min (24 atoms, 121 k-points, cell with vacuum) on 4 vCPUs, summing to 28 min.", "r²SCAN single point, 9 runs: from 18 s (6 atoms, 2,178 k-points) to 3.1 min (48 atoms, 77 k-points, cell with vacuum) on 16 vCPUs, summing to 12 min.", "Together these used 9.4 vCPU-hours.", "These runs were for 7 cuts of its faces together."]}}